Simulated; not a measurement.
{"formula": "GdAl2", "space_group": "Fd-3m", "property": "relaxed structure and ground state", "method": {"name": "vdW-DF2", "program": "VASP 6.6.1", "in_general": "The crystal is relaxed with density functional theory in VASP, a plane-wave PAW code, using vdW-DF2, a nonlocal van der Waals functional, with spin. DFT starts from a learned potential's guess (PET-MAD or PET-OMat) where that lies near the starting structure, and from the starting structure too where the guess goes far. A few collinear magnetic orders are tried wherever a moment survives, and the relaxation keeps the starting symmetry unless such an order lowers it. All this is at 0 K, for perfectly ordered crystals, without zero-point energy, spin–orbit coupling or a Hubbard U. VASP gives the energies, forces and stresses, and our own optimiser moves the atoms and the cell, with the stress corrected for the finite cutoff."}, "values": {"volume_Å3_per_atom": 21.43, "density_g_per_cm3": 5.45, "formation_energy_eV_per_atom": -0.511, "band_gap_eV": 0.0, "magnetic_order": "ferromagnetic", "net_spin_moment_μB_per_formula_unit": 7.32, "largest_atomic_spin_moment_μB": 7.13}, "structure": {"origin_choice": 2, "cell": {"a": 8.013}, "sites": [["Gd", "8a", 0.125, 0.125, 0.125], ["Al", "16d", 0.5, 0.5, 0.5]], "relaxed_in": "vdW-DF2", "starting_structure": "a calculated one from the Materials Project", "before_relaxation": {"space_group": "Fd-3m", "origin_choice": 2, "cell": {"a": 7.884}, "sites": [["Gd", "8a", 0.125, 0.125, 0.125], ["Al", "16d", 0.5, 0.5, 0.5]]}}, "notes_on_the_results": {"notes": ["Relaxed GdAl₂: space group Fd-3m, 6 atoms in the primitive cell, 21.43 Å³ per atom, 5.45 g/cm³", "Neighbours: Gd has 12 Al at 3.32 Å and 4 Gd at 3.47 Å. Al has 6 Al at 2.83 Å and 6 Gd at 3.32 Å [icosahedron].", "Formation energy: −0.511 eV per atom, from hcp Gd (space group P6_3/mmc, antiferromagnetic in vdW-DF2, unlike the real metal) and fcc Al (space group Fm-3m).", "Magnetism: ferromagnetic, with a net moment of 7.32 μB per formula unit (μ₀M = 1.328 T). The moments within atomic spheres, whose radii are about 0.4 of each atom's shortest bond and so grow with it, are Gd 7.13 μB.", "This is the lowest state found from six collinear starts. On the structure relaxed from parallel spins, rougher runs with fewer k-points give the states these energies in meV per Gd, by the share of Gd–Gd pairs that are opposed: parallel, 0; 1/4 at 3.47 Å and 3/4 at 6.64 Å, +13.8; 1/4 at 3.47 Å and 7/12 at 6.64 Å, +15.0; half at 3.47 Å and half at 6.64 Å, +24; all at 3.47 Å and all at 6.64 Å, +26. With the full k-points, and relaxed only where that promised a gain, the best other state lies 13.7 meV per Gd higher. The list leaves out further states, from +35 up.", "Band gap (vdW-DF2): none, so it is a metal. The density of states at the Fermi level, averaged over about 0.1 eV, is 0.68 per eV per atom. Its spin polarisation is 41%, in favour of the minority spin."]}, "run_times": {"this_calculation": ["VASP, vdW-DF2 single point, 10 runs (spin-polarised): from 36 s (6 atoms, 4×4×4 k-mesh, light settings) to 7.5 min (12 atoms, 256 k-points) on 16 vCPUs, summing to 24 min.", "VASP, vdW-DF2 single point, 2 runs (24 atoms, spin-polarised): 9.4 min (64 k-points, light settings) and 15 min (128 k-points) on 32 vCPUs (AMD EPYC).", "The learned potential PET-OMat, finite-difference Hessian to precondition DFT's relaxation, 2 runs: 7 s (6 atoms) and 9 s (24 atoms) on 4 vCPUs (Intel Xeon).", "VASP, vdW-DF2 relaxation (6 atoms, 6×6×6 k-mesh, spin-polarised, 3 steps): 8.0 min on 16 vCPUs (AMD EPYC).", "VASP, vdW-DF2 relaxation (24 atoms, 128 k-points, spin-polarised, 8 steps): 51 min on 32 vCPUs (AMD EPYC).", "VASP, vdW-DF2 single point with band energies (6 atoms, 8×8×8 k-mesh, bands at 45 k-points, spin-polarised): 3.0 min on 16 vCPUs (Intel Xeon).", "Together these used 50 vCPU-hours."]}}